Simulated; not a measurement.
{"formula": "Ba5Ga6", "space_group": "P6_3/mcm", "property": "orbital make-up of the electronic states", "method": {"name": "r²SCAN, with Löwdin's projections of the states", "program": "our DFT code", "known_error": "In our tests on 61 crystals, our DFT code and VASP agreed within 0.05 eV on a centre and 1 point on a share nine times in ten, but another choice of orbitals often changes a share by 10 to 60% of itself, and typically moves a centre by 0.1 eV, or by 0.3 for an early metal's d and 0.7 for a metal's p."}, "notes": ["Our DFT code projects the states on free atoms' orbitals, made orthogonal by Löwdin's method, and our own script averages over energy, so counts and shares are approximate.", "A shell's centre is the mean energy of the middle 80% of its filled states, over all its element's atoms, and its marks are the means around their 10% and 90% points. Its count includes its share of the bonds, so a formally empty shell has one too.", "Energies are from the Fermi level, and states are counted down to −17 eV. A shell may have gaps between its marks, so its centre is a mean and needn't be a level. Weight in a distant band can pull a mark far out, and the centre too.", "Densities of states are of both spins, and are converged to about 5%, except beside narrow peaks and in dips. Those at the Fermi level are averaged over about 0.1 eV, so beside a steep edge they take in its tail.", "The rest of the states lies in shells that aren't named, such as most elements' outer s, or in no orbital, as between the atoms. Most metals' empty p shells aren't projected on, so their neighbours' counts and shares take in part of that weight.", "The empty d shell of Ba is projected on for the shares, and not for the counts.", "The d shell of Ba is wide enough to take in part of the neighbours' states, so its weight at the Fermi level can be too high.", "These states are calculated without spin–orbit coupling, which would split Ba 5p."], "caution": "The crystal's structure or ground state is in some doubt; see the notes after the results.", "values": {"filled_shells": {"Ba 5p": {"electrons_per_atom": 5.9, "centre_eV": -14.42, "lower_mark_eV": -14.7, "upper_mark_eV": -14.2}, "Ga 4s": {"electrons_per_atom": 1.4, "centre_eV": -5.7, "lower_mark_eV": -9.6, "upper_mark_eV": -2.6}, "Ga 4p": {"electrons_per_atom": 2.5, "centre_eV": -2.51, "lower_mark_eV": -8.3, "upper_mark_eV": -0.9}}, "states_at_the_fermi_level_per_eV_per_atom": 0.076, "mean_states_per_eV_per_atom_in_ranges_from_the_fermi_level": {"−1.5 to 0 eV": 0.5, "−0.3 to 0 eV": 0.1, "0 to 0.3 eV": 0.18, "0 to 1.5 eV": 0.84}, "shares_at_the_fermi_level_percent": {"Ba 5d": 63, "Ga 4p": 19, "Ga 4s": 5, "the rest": 13}, "states_at_the_fermi_level_per_eV_per_atom_of_its_element": {"Ba 5d": 0.11, "Ga 4s": 0.007, "Ga 4p": 0.027}}, "structure": {"cell": {"a": 7.801, "c": 14.425}, "sites": [["Ba", "4d", "1/3", "2/3", 0], ["Ba", "6g", 0.3499, 0, 0.25], ["Ga", "12k", 0.1986, 0, 0.5767]], "relaxed_in": "r²SCAN", "starting_structure": "a calculated one from the Materials Project"}, "ground_state": {"method": "r²SCAN", "program": "our DFT code", "energy_above_hull_meV_per_atom": 0, "magnetic_order": "ferromagnetic", "kind_of_order_is_decided_in_this_method": false}, "notes_on_the_results": {"notes": ["Within 1.5 eV of the Fermi level the density of states, per eV and atom and averaged over about 0.1 eV, is highest (1.58) at +1.30 eV. Within 1.5 eV of the Fermi level it is lowest (0.064) at −0.10 eV.", "The remaining notes are on the crystal's structure and ground state.", "The crystal's relaxation began in space group Pm with 22 atoms in the primitive cell, and ended within 0.03 Å of the higher symmetry of space group P6_3/mcm.", "The magnetic order is undecided, since a rougher run with opposed spins, which are slight within the atomic spheres, ended near or below parallel spins and wasn't followed up. DFT often gives a metal weak moments that the real one lacks, so this one's may not be real."]}, "run_times": {"this_property": ["Our DFT code, r²SCAN single point with density of states, 2 runs (22 atoms, 108 k-points, 500-point k-mesh for the density of states, spin-polarised): 6.7 to 16 min each on 16 vCPUs.", "Of these, the runs added for the analysis of the shells (methods run: r²SCAN) used 1.8 vCPU-hours.", "Of these, the runs added for the analysis of the Fermi level (methods run: r²SCAN) used 4.3 vCPU-hours.", "A calculation may also rest on runs that weren't added for it."]}}